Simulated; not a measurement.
{"material": "CuPd(110) on Ta₂O₅(111) (B-type pentoxide structure)", "family": "metal films on oxides and halides", "design": {"metal": "CuPd(110)", "substrate": "Ta2O5(111)"}, "interface": "CuPd(110) on Ta₂O₅(111) (B-type pentoxide structure)", "metal_structure": "caesium chloride", "model": "A clean film on a clean face, at 0 K. It is strained to a common cell with at least six of its atoms to a layer, and never to a smaller one or a multiple of that, even where the two lattices match, so it usually meets the face at many different sites. The work of adhesion is the work to part them, or twice the metal's surface energy if that is less. The contact angle follows from it by the Young–Dupré equation.", "method": "r²SCAN+rVV10 with PAW at 450 eV, in the DFT code. The learned potential PET-MAD searched for the face's reconstruction and the film's placing, and DFT relaxed the lowest that it found, with the ceramic's lower half held and the film's outer layers rigid. There is no dipole correction. Each material's crystal and surface energy, and an insulator's band edges, were calculated once beforehand, and aren't among this design's timed runs.", "check_against_measurements": {"summary": "The work of adhesion was compared with published wetting, mostly read at second hand (Harding 1970, Ogino 1973, Li 1992, Gladkikh 2015, and others). Nearly all is of liquid drops, whose works were divided by 0.78, the median ratio of the liquids' measured tensions to the calculated surface energies. On 46 pairs, changes were 0.73 J/m² off, against 0.84 for predicting none, but changes of substrate alone were no better than predicting none, and Fe, Co and Ni on silica came out about 1 J/m² too low. So the least change is supported only for a change of metal. A single contact angle, fitted to all pairs, does better, at 0.60. Pairs that reacted in the laboratory were left out, though some are allowed here, such as Ti on MgO. The angle was not scored, and the height and the barrier are unchecked. Three pairs that were found later, on Y₂O₃ and BaTiO₃, were missed by 0.4 to 0.6 J/m², and leave those figures nearly as they are. Only 16 of the listed crystals were compared, so the rest are unchecked, as are films of Sb, Bi and compounds.", "properties": {"work of adhesion": {"bar": "missed, with an error in a change of 0.73 J/m² where at most 0.45 was allowed, and 73% of signs right where 80% were needed", "least_change_taken_as_resolved": "0.8 J/m²"}}, "failed": {"a work of adhesion's change between two substrates": "an error in a change of 0.68 J/m², against a bar of 0.45 and 0.60 for predicting no change"}}, "warnings": ["There is no Hubbard U, and no spin unless the metal is a magnet, so electrons that pass to the oxide's cations are poorly described.", "The film is perfectly ordered, and none of its elements is let gather at a face. Its contact angle is only formal."], "work_of_adhesion_J_per_m2": 1.08, "work_to_part_J_per_m2": 1.08, "work_to_part_before_sides_relax_J_per_m2": 1.54, "work_to_part_by_PET_MAD_J_per_m2": 0.74, "given_back_as_sides_relax_J_per_m2": {"film": 0.04, "ceramic": 0.42}, "contact_angle_degrees": 117, "metal_surface_energy_J_per_m2": 1.95, "ceramic_surface_energy_mean_of_both_faces_J_per_m2": 1.17, "first_layer_above_highest_ceramic_atom_angstrom": 1.79, "first_layer_to_nearest_ceramic_atom": {"Cu–O": {"least_angstrom": 1.89, "mean_angstrom": 2.53, "film_atoms": 8, "film_atoms_near_the_least": 3, "near_means_within_angstrom": 0.35}, "Cu–Ta": {"least_angstrom": 2.95, "mean_angstrom": 3.3, "film_atoms": 8, "film_atoms_near_the_least": 5, "near_means_within_angstrom": 0.35}, "Pd–O": {"least_angstrom": 2.04, "mean_angstrom": 2.53, "film_atoms": 8, "film_atoms_near_the_least": 3, "near_means_within_angstrom": 0.35}, "Pd–Ta": {"least_angstrom": 2.72, "mean_angstrom": 3.25, "film_atoms": 8, "film_atoms_near_the_least": 4, "near_means_within_angstrom": 0.35}}, "in_the_top_angstrom_of_a_cell_of_the_bare_face": "5 O and 2 Ta", "area_angstrom2": 100.1, "film_principal_strains": [0.0577, -0.0488], "angle_as_laid_between_film_shortest_in_plane_bond_and_face_shortest_repeat_degrees": 20.1, "k_mesh": [3, 3, 1], "electron_barrier_with_HSE06_edges_eV": 1.35, "ceramic_HSE06_gap_on_its_mesh_eV": 4.79, "barrier_range_over_the_middle_atoms_eV": 0.36, "barrier_definition": "The bulk's HSE06 conduction edge, lined up on the electrostatic potential at the slab's middle atoms, less the slab's r²SCAN+rVV10 Fermi level. The range is the span of those atoms' line-ups. That span is between single sites of a thin, relaxed slab, and isn't the mean's error. In 173 test designs the innermost atoms alone moved the mean by at most about 0.25 eV.", "bulk_HSE06_and_r2SCAN_edges_seconds_on_16_CPUs": 100, "crystals": ["Ta₂O₅ is indexed in C2/c, with a = 12.782 Å, b = 4.846 Å, c = 5.512 Å, β = 104.2°, as DFT relaxed it. It started from the Crystallography Open Database's entry 1528678, of Nb2O5, which PET-MAD relaxed first.", "CuPd is indexed in Pm-3m, with a = 2.966 Å, as DFT relaxed it. It started from the Crystallography Open Database's entry 9008813, which PET-MAD relaxed first."], "structure_relaxed_by_PET_MAD": {"cell_angstrom": [[6.382, 7.325, 0.0], [-7.287, 7.325, 0.0], [0.0, 0.0, 28.609]], "elements": ["O", "O", "O", "O", "O", "O", "Ta", "Ta", "O", "O", "Ta", "Ta", "O", "O", "O", "O", "Ta", "Ta", "O", "O", "Ta", "Ta", "O", "O", "O", "O", "O", "O", "O", "O", "O", "O", "O", "O", "Ta", "Ta", "O", "O", "Ta", "Ta", "O", "O", "O", "O", "Ta", "Ta", "O", "O", "Ta", "Ta", "O", "O", "O", "O", "O", "O", "O", "O", "O", "O", "O", "O", "Ta", "Ta", "O", "O", "Ta", "Ta", "O", "O", "O", "O", "Ta", "Ta", "O", "O", "Ta", "Ta", "O", "O", "O", "O", "O", "O", "Pd", "Pd", "Pd", "Pd", "Pd", "Pd", "Pd", "Pd", "Cu", "Cu", "Cu", "Cu", "Cu", "Cu", "Cu", "Cu", "Pd", "Pd", "Pd", "Pd", "Pd", "Pd", "Pd", "Pd", "Cu", "Cu", "Cu", "Cu", "Cu", "Cu", "Cu", "Cu", "Pd", "Pd", "Pd", "Pd", "Pd", "Pd", "Pd", "Pd", "Cu", "Cu", "Cu", "Cu", "Cu", "Cu", "Cu", "Cu", "Pd", "Pd", "Pd", "Pd", "Pd", "Pd", "Pd", "Pd", "Cu", "Cu", "Cu", "Cu", "Cu", "Cu", "Cu", "Cu"], "positions_angstrom": [[-4.645, 8.37, 5.5], [2.19, 8.37, 5.5], [0.061, 6.979, 5.936], [-6.774, 6.979, 5.936], [0.587, 2.85, 6.247], [0.134, 10.175, 6.247], [-4.797, 9.995, 6.421], [2.038, 9.995, 6.421], [-2.813, 10.106, 6.409], [-2.36, 2.781, 6.409], [2.071, 6.576, 6.381], [-4.764, 6.576, 6.381], [2.413, 4.797, 5.952], [-4.421, 4.797, 5.952], [-1.481, 12.278, 7.202], [-1.029, 4.953, 7.202], [-1.327, 10.454, 7.468], [-0.874, 3.128, 7.468], [3.934, 6.97, 7.013], [-2.901, 6.97, 7.013], [5.79, 6.835, 7.433], [-1.045, 6.835, 7.433], [1.188, 6.394, 7.989], [-5.647, 6.394, 7.989], [-4.906, 9.376, 8.139], [1.929, 9.376, 8.139], [-0.65, 8.605, 8.318], [-0.198, 1.28, 8.318], [0.588, 3.772, 9.036], [0.135, 11.097, 9.036], [-2.442, 10.436, 9.109], [-1.99, 3.111, 9.109], [-1.509, 13.452, 9.492], [-1.056, 6.126, 9.492], [1.007, 5.528, 9.813], [0.554, 12.854, 9.813], [2.915, 5.445, 9.83], [-3.92, 5.445, 9.83], [1.219, 1.891, 9.84], [0.767, 9.217, 9.84], [-5.733, 7.46, 10.263], [1.102, 7.46, 10.263], [-2.856, 8.036, 10.404], [3.978, 8.036, 10.404], [4.348, 6.276, 10.791], [-2.493, 6.275, 10.798], [-4.663, 10.014, 10.847], [2.172, 10.019, 10.848], [-2.74, 9.98, 10.822], [-2.286, 2.65, 10.823], [-0.726, 9.42, 11.125], [-0.271, 2.096, 11.125], [0.656, 5.039, 11.586], [0.202, 12.349, 11.578], [-2.367, 11.719, 11.668], [-1.888, 4.382, 11.67], [5.687, 6.858, 12.296], [-1.175, 6.862, 12.332], [3.08, 6.21, 12.416], [-3.749, 6.098, 12.416], [-2.766, 9.173, 12.878], [4.046, 9.159, 12.912], [-0.762, 8.617, 13.186], [-0.289, 1.287, 13.173], [-5.638, 8.574, 13.25], [1.185, 8.546, 13.167], [-0.919, 12.332, 13.186], [-0.472, 4.992, 13.197], [-0.21, 3.213, 13.645], [-0.664, 10.544, 13.621], [-4.605, 11.027, 14.108], [2.23, 10.966, 14.279], [-4.152, 9.206, 14.147], [2.62, 9.135, 14.139], [0.914, 5.727, 14.281], [0.462, 13.044, 14.282], [2.925, 5.633, 14.114], [-3.911, 5.614, 14.15], [-2.458, 12.61, 14.389], [-1.998, 5.242, 14.436], [-1.022, 8.106, 14.883], [5.801, 8.038, 14.825], [-3.755, 7.412, 14.826], [3.003, 7.407, 14.971], [7.013, 13.186, 16.682], [1.364, 8.693, 16.764], [3.309, 16.889, 16.693], [2.017, 11.364, 16.708], [-2.353, 12.272, 16.668], [2.644, 14.151, 16.867], [-1.608, 15.071, 16.842], [6.329, 10.473, 16.742], [3.105, 6.785, 16.85], [3.827, 9.586, 16.819], [-0.533, 10.488, 16.74], [4.491, 12.3, 16.572], [0.147, 13.173, 16.628], [5.199, 15.078, 16.727], [0.83, 16.017, 16.821], [1.506, 18.7, 16.78], [3.214, 5.334, 18.899], [3.897, 8.086, 18.932], [-0.441, 8.999, 18.883], [4.575, 10.884, 18.874], [0.25, 11.751, 18.852], [5.222, 13.589, 18.814], [0.873, 14.476, 18.901], [1.624, 17.25, 18.919], [1.351, 7.13, 18.849], [2.079, 9.928, 18.881], [-2.242, 10.856, 18.827], [2.722, 12.652, 18.867], [-1.601, 13.543, 18.845], [3.434, 15.435, 18.902], [6.384, 9.036, 18.896], [7.076, 11.776, 18.842], [7.762, 13.038, 21.012], [2.065, 8.459, 21.012], [4.119, 16.7, 21.012], [2.75, 11.206, 21.012], [-1.579, 12.122, 21.012], [3.434, 13.953, 21.012], [-0.894, 14.869, 21.012], [7.078, 10.291, 21.012], [3.887, 6.628, 21.012], [4.571, 9.375, 21.012], [0.243, 10.291, 21.012], [5.256, 12.122, 21.012], [0.928, 13.038, 21.012], [5.94, 14.869, 21.012], [1.612, 15.785, 21.012], [2.297, 18.532, 21.012], [3.545, 5.254, 23.109], [4.229, 8.002, 23.109], [-0.099, 8.917, 23.109], [4.914, 10.748, 23.109], [0.585, 11.664, 23.109], [5.598, 13.496, 23.109], [1.27, 14.411, 23.109], [1.954, 17.158, 23.109], [1.723, 7.086, 23.109], [2.407, 9.833, 23.109], [-1.921, 10.748, 23.109], [3.092, 12.58, 23.109], [-1.236, 13.495, 23.109], [3.776, 15.327, 23.109], [6.736, 8.917, 23.109], [7.42, 11.664, 23.109]]}, "structure_relaxed_by_DFT": {"cell_angstrom": [[6.382, 7.325, 0.0], [-7.287, 7.325, 0.0], [0.0, 0.0, 28.609]], "elements": ["O", "O", "O", "O", "O", "O", "Ta", "Ta", "O", "O", "Ta", "Ta", "O", "O", "O", "O", "Ta", "Ta", "O", "O", "Ta", "Ta", "O", "O", "O", "O", "O", "O", "O", "O", "O", "O", "O", "O", "Ta", "Ta", "O", "O", "Ta", "Ta", "O", "O", "O", "O", "Ta", "Ta", "O", "O", "Ta", "Ta", "O", "O", "O", "O", "O", "O", "O", "O", "O", "O", "O", "O", "Ta", "Ta", "O", "O", "Ta", "Ta", "O", "O", "O", "O", "Ta", "Ta", "O", "O", "Ta", "Ta", "O", "O", "O", "O", "O", "O", "Pd", "Pd", "Pd", "Pd", "Pd", "Pd", "Pd", "Pd", "Cu", "Cu", "Cu", "Cu", "Cu", "Cu", "Cu", "Cu", "Pd", "Pd", "Pd", "Pd", "Pd", "Pd", "Pd", "Pd", "Cu", "Cu", "Cu", "Cu", "Cu", "Cu", "Cu", "Cu", "Pd", "Pd", "Pd", "Pd", "Pd", "Pd", "Pd", "Pd", "Cu", "Cu", "Cu", "Cu", "Cu", "Cu", "Cu", "Cu", "Pd", "Pd", "Pd", "Pd", "Pd", "Pd", "Pd", "Pd", "Cu", "Cu", "Cu", "Cu", "Cu", "Cu", "Cu", "Cu"], "positions_angstrom": [[-4.645, 8.37, 5.5], [2.19, 8.37, 5.5], [0.061, 6.979, 5.936], [-6.774, 6.979, 5.936], [0.587, 2.85, 6.247], [0.134, 10.175, 6.247], [-4.797, 9.995, 6.421], [2.038, 9.995, 6.421], [-2.813, 10.106, 6.409], [-2.36, 2.781, 6.409], [2.071, 6.576, 6.381], [-4.764, 6.576, 6.381], [2.413, 4.797, 5.952], [-4.421, 4.797, 5.952], [-1.481, 12.278, 7.202], [-1.029, 4.953, 7.202], [-1.327, 10.454, 7.468], [-0.874, 3.128, 7.468], [3.934, 6.97, 7.013], [-2.901, 6.97, 7.013], [5.79, 6.835, 7.433], [-1.045, 6.835, 7.433], [1.188, 6.394, 7.989], [-5.647, 6.394, 7.989], [-4.906, 9.376, 8.139], [1.929, 9.376, 8.139], [-0.65, 8.605, 8.318], [-0.198, 1.28, 8.318], [0.588, 3.772, 9.036], [0.135, 11.097, 9.036], [-2.442, 10.436, 9.109], [-1.99, 3.111, 9.109], [-1.509, 13.452, 9.492], [-1.056, 6.126, 9.492], [1.007, 5.528, 9.813], [0.554, 12.854, 9.813], [2.915, 5.445, 9.83], [-3.92, 5.445, 9.83], [1.219, 1.891, 9.84], [0.767, 9.217, 9.84], [-5.733, 7.46, 10.263], [1.102, 7.46, 10.263], [-2.856, 8.036, 10.404], [3.978, 8.036, 10.404], [4.341, 6.276, 10.81], [-2.499, 6.276, 10.813], [-4.664, 10.023, 10.841], [2.172, 10.024, 10.841], [-2.74, 9.978, 10.833], [-2.286, 2.646, 10.838], [-0.72, 9.428, 11.101], [-0.264, 2.105, 11.101], [0.657, 5.038, 11.57], [0.216, 12.349, 11.565], [-2.348, 11.717, 11.646], [-1.885, 4.381, 11.656], [5.706, 6.857, 12.271], [-1.161, 6.864, 12.306], [3.092, 6.19, 12.401], [-3.743, 6.118, 12.385], [-2.748, 9.195, 12.867], [4.069, 9.158, 12.898], [-0.745, 8.61, 13.176], [-0.275, 1.28, 13.166], [-5.624, 8.585, 13.246], [1.197, 8.53, 13.16], [-0.902, 12.329, 13.187], [-0.47, 4.99, 13.2], [-0.197, 3.215, 13.628], [-0.632, 10.543, 13.602], [-4.617, 11.025, 14.168], [2.242, 10.97, 14.183], [-4.134, 9.202, 14.166], [2.621, 9.138, 14.153], [0.918, 5.757, 14.236], [0.477, 13.057, 14.254], [2.926, 5.626, 14.118], [-3.907, 5.607, 14.126], [-2.445, 12.604, 14.341], [-1.99, 5.253, 14.401], [-1.012, 8.081, 14.85], [5.834, 7.993, 14.796], [-3.716, 7.404, 14.772], [3.078, 7.388, 14.925], [7.072, 13.214, 16.644], [1.425, 8.727, 16.682], [3.33, 16.9, 16.637], [2.066, 11.382, 16.684], [-2.32, 12.279, 16.626], [2.693, 14.155, 16.822], [-1.55, 15.08, 16.816], [6.365, 10.48, 16.712], [3.164, 6.824, 16.821], [3.886, 9.604, 16.78], [-0.485, 10.487, 16.745], [4.544, 12.297, 16.584], [0.198, 13.165, 16.677], [5.254, 15.129, 16.713], [0.886, 16.036, 16.791], [1.545, 18.698, 16.748], [3.226, 5.346, 18.853], [3.902, 8.1, 18.891], [-0.426, 9.003, 18.848], [4.579, 10.9, 18.834], [0.261, 11.757, 18.836], [5.236, 13.604, 18.775], [0.881, 14.504, 18.854], [1.639, 17.272, 18.877], [1.363, 7.147, 18.798], [2.085, 9.939, 18.834], [-2.232, 10.866, 18.783], [2.727, 12.68, 18.838], [-1.592, 13.552, 18.815], [3.438, 15.446, 18.859], [6.385, 9.054, 18.866], [7.086, 11.797, 18.803], [7.724, 13.062, 20.965], [2.027, 8.484, 20.965], [4.08, 16.725, 20.965], [2.711, 11.231, 20.965], [-1.617, 12.147, 20.965], [3.396, 13.978, 20.965], [-0.932, 14.894, 20.965], [7.04, 10.315, 20.965], [3.849, 6.653, 20.965], [4.533, 9.4, 20.965], [0.205, 10.315, 20.965], [5.218, 12.147, 20.965], [0.89, 13.062, 20.965], [5.902, 14.894, 20.965], [1.574, 15.809, 20.965], [2.259, 18.556, 20.965], [3.506, 5.279, 23.062], [4.191, 8.026, 23.062], [-0.137, 8.942, 23.062], [4.876, 10.773, 23.062], [0.547, 11.689, 23.062], [5.56, 13.52, 23.062], [1.232, 14.436, 23.062], [1.916, 17.183, 23.062], [1.685, 7.11, 23.062], [2.369, 9.858, 23.062], [-1.959, 10.773, 23.062], [3.054, 12.604, 23.062], [-1.275, 13.52, 23.062], [3.738, 15.352, 23.062], [6.697, 8.942, 23.062], [7.382, 11.689, 23.062]]}, "notes_on_the_results": {"warnings": ["Relaxed from where they part, the two sides would give 1.16 J/m². The work to part is less, since a side lies lower when it's relaxed as it was first made."]}, "run_times": ["search of a film's placings with PET-MAD (148 atoms): 156 s on 16 vCPUs (AMD EPYC).", "r²SCAN+rVV10 relaxation of a slab, 5 runs (64 to 148 atoms): 71 to 571 s each on 16 vCPUs (AMD EPYC, Intel Xeon).", "r²SCAN+rVV10 levels of a slab (148 atoms): 176 s on 16 vCPUs (AMD EPYC)."]}